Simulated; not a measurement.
{"formula": "Mg2Cu3P", "space_group": "P6_3/mmc", "property": "plasma frequency and Fermi velocity", "method": {"name": "r²SCAN", "program": "The DFT code and BoltzTraP2 26.3.1", "known_error": "In our tests on 28 metals, its plasma frequencies missed the measured ones by 13% in the median and were mostly too high, most of all in the magnets Fe and FeSn, at 1.7 and 2.6 times the measured."}, "notes": ["BoltzTraP2 interpolated the bands from 1729 irreducible k-points. The sums over the Fermi surface are at 300 K, without spin–orbit coupling. The plasma frequency is Drude's, unscreened. All electrons are taken to have one mean free path λ, which isn't calculated. Correlations that make electrons heavier are left out."], "values": {"plasma_frequency_eV": 3.06, "rms_fermi_velocity_1e5_m_per_s": 5.26, "resistivity_times_mean_free_path_1e-16_ohm_m2": 29.3, "lowest_plasma_frequency_eV": 2.79, "highest_plasma_frequency_eV": 3.18, "resistivity_times_mean_free_path_along_best_axis_1e-16_ohm_m2": 27.2, "resistivity_times_mean_free_path_along_worst_axis_1e-16_ohm_m2": 34.3}, "structure": {"cell": {"a": 4.979, "c": 7.728}, "sites": [["Mg", "4f", "1/3", "2/3", 0.0632], ["Cu", "6h", 0.8308, 0.6616, 0.25], ["P", "2a", 0, 0, 0]], "relaxed_in": "r²SCAN", "starting_structure": "a calculated one from the Alexandria database"}, "ground_state": {"method": "r²SCAN", "program": "dft", "energy_above_hull_meV_per_atom": 118, "magnetic_order": "none"}, "notes_on_the_results": {"notes": ["The plasma frequency is 3.18 eV in the ab plane and 2.79 along c, with a root mean square of 3.06. On their own k-mesh, these sums have 0.18 states per eV and atom at the Fermi level.", "The resistivity times λ is 27.2 × 10⁻¹⁶ Ω m² in the ab plane and 34.3 along c, with a harmonic mean of 29.3."]}, "run_times": {"this_property": ["r²SCAN single point with band energies (12 atoms, 320 k-points, bands at 56 k-points): 28 s on 4 vCPUs (Intel Xeon).", "r²SCAN single point with band energies, 9 runs (12 atoms, 320 k-points): from 12 s (bands at 105 k-points) to 36 s (bands at 320 k-points) on 16 vCPUs (Intel Xeon), summing to 3.3 min.", "BoltzTraP2, band interpolation and Boltzmann transport, 5 runs (12 atoms, 4 bands): from 5 s (56 irreducible k-points) to 25 s (1,729 irreducible k-points) on 4 vCPUs (Intel Xeon), summing to 49 s.", "Together these used 58 vCPU-minutes."]}}